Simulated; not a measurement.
{"material": "amorphous Ta₆₉Si₃₁ oxide", "nominal_atomic_percent": {"O": 70.1, "Si": 9.27, "Ta": 20.63}, "how_its_cells_were_made": "The learned potential PET-MAD-S 1.6 cooled 6 melts of about 97 atoms (starting temperature 4200 to 4500 K) at 92 to 99 K/ps, with its pressure corrected to DFT's, to 45% of their starting temperature, and then to 300 K in a few ps. VASP, in r²SCAN+rVV10 without spin, then relaxed each glass's atoms and volume at 0 K. Springs kept the hot anions from pairing. So fast a quench leaves more disorder than a real glass has, and the composition may really crystallise or unmix.", "cell": "Number 6 of 6. One cell's values scatter about the glass's.", "atoms_in_the_cell": {"O": 68, "Si": 9, "Ta": 20}, "structure": {"method": "A learned potential's quench, last relaxed in r²SCAN+rVV10 by our DFT code.", "cubic_cell_side_angstrom": 11.164, "positions_angstrom": {"O": [[5.27, 7.85, 0.57], [4.09, 1.47, 9.3], [4.58, 6.7, 6.65], [4.74, 1.47, 6.99], [11.16, 3.87, 7.15], [0.3, 9.73, 9.01], [2.29, 6.1, 1.4], [8.73, 5.72, 3.31], [9.01, 10.63, 8.99], [7.47, 5.96, 7.79], [1.77, 10.81, 2.57], [9.63, 9.1, 3.97], [0.21, 4.06, 4.31], [0.96, 1.87, 8.81], [3.38, 8.74, 5.58], [5.65, 9.69, 7.04], [8.28, 4.59, 0.99], [9.81, 1.24, 7.33], [0.75, 5.34, 10.82], [2.13, 11.14, 10.52], [8.96, 4.95, 5.86], [8.12, 0.15, 3.88], [9.16, 5.59, 9.85], [3.99, 10.61, 3.93], [10.3, 11.0, 2.15], [3.64, 10.15, 8.42], [4.03, 8.15, 2.88], [11.12, 11.16, 4.63], [6.0, 11.01, 10.0], [3.03, 3.68, 9.39], [8.58, 3.43, 8.08], [0.63, 1.87, 3.02], [2.17, 8.34, 10.87], [0.47, 6.38, 6.98], [4.13, 4.13, 1.15], [1.93, 2.9, 0.35], [5.81, 1.55, 3.51], [6.49, 9.84, 1.83], [8.31, 7.97, 9.25], [5.52, 2.05, 0.88], [4.18, 10.93, 1.29], [0.37, 9.0, 5.86], [5.91, 3.76, 8.19], [10.25, 6.36, 1.33], [6.83, 3.68, 2.96], [4.15, 4.3, 3.78], [6.38, 6.14, 2.35], [7.48, 2.6, 5.71], [8.12, 8.19, 2.42], [7.19, 0.49, 7.58], [3.38, 3.94, 6.57], [10.83, 6.74, 4.56], [3.91, 5.94, 10.33], [10.81, 3.84, 1.69], [0.32, 8.16, 2.25], [2.46, 6.27, 5.11], [9.29, 2.68, 3.47], [10.87, 7.76, 10.44], [9.19, 10.15, 6.35], [10.19, 3.08, 10.22], [2.37, 8.1, 7.85], [5.98, 4.85, 5.64], [7.76, 0.63, 1.31], [9.07, 9.58, 0.43], [3.38, 1.77, 2.72], [5.87, 8.64, 4.28], [6.6, 6.17, 10.25], [5.0, 7.91, 9.13]], "Si": [[0.37, 0.3, 3.07], [7.89, 6.4, 9.29], [7.58, 5.03, 2.38], [3.32, 0.13, 2.62], [4.29, 9.05, 4.23], [5.18, 6.93, 10.42], [8.75, 0.03, 7.52], [10.8, 3.12, 3.1], [10.32, 9.89, 5.22]], "Ta": [[4.1, 5.2, 5.41], [10.76, 5.13, 5.71], [5.96, 0.26, 0.68], [4.37, 8.37, 7.44], [1.57, 7.61, 6.15], [10.02, 4.65, 0.14], [5.4, 0.09, 8.15], [5.95, 8.0, 2.36], [4.27, 3.04, 8.02], [10.32, 2.73, 8.34], [4.83, 2.96, 2.53], [0.86, 7.19, 0.72], [7.59, 1.98, 3.99], [2.73, 4.76, 0.11], [2.04, 9.56, 9.49], [9.65, 9.1, 9.94], [8.52, 10.27, 2.28], [2.28, 1.82, 10.07], [7.38, 4.31, 6.85], [9.83, 7.3, 3.01]]}}, "density": {"method": "The volume that VASP's r²SCAN+rVV10 gave after the learned potential's quench.", "known_error": "It was 4% from the measured density (root mean square) in 45 oxide glasses and dense films.", "g_per_cm3": 5.92}, "thermal_conductivity": {"method": "Calculated by the harmonic theory of Allen and Feldman, in r²SCAN+rVV10 without spin, by our plane-wave PAW DFT code. That relaxed the cell's atoms again at its volume, to 0.003 eV/Å, and found its force constants by perturbation theory, at 500 eV and Γ. They were interpolated to 4×4×4 wavevectors, with the long-ranged forces of the Born charges. A mode's diffusivity sums its couplings to the others by the heat flux, and we gave that sum's delta function a Gaussian's standard deviation of 1.3 meV, which is four spacings of the lower half of the modes. The modes have Bose–Einstein statistics, and the structure is frozen at every temperature. Anharmonicity, the long free paths of sound waves, any electrons' heat and a film's interfaces are left out.", "known_error": "It usually reads low, and it failed its check on films. For about 55 bulk oxide glasses at room temperature, it gave a median 0.8 of the measured value, and 0.65 to 1.1 for eight in ten. About a quarter of those were measured as diffusivities, which we multiplied by our own heat capacities. For 19 oxide and nitride films the median was 0.8 too, but that range was 0.5 to 1.6, and it predicted the changes between one laboratory's films no better than assuming none. In–Zn and In–Ga–Zn oxides read 0.45 to 0.75, and no oxide of Hf or Zr could be checked. Other temperatures are nearly unchecked, and the cold values can be much lower still, as Si₃N₄'s was at 100 K.", "at_300_k_w_per_m_k": 0.614, "along_x_y_and_z_at_300_k_w_per_m_k": [0.594, 0.677, 0.57], "by_temperature_w_per_m_k": {"100 K": 0.335, "150 K": 0.438, "200 K": 0.513, "250 K": 0.57, "300 K": 0.614, "400 K": 0.675, "500 K": 0.713, "600 K": 0.737}}, "dielectric_response": {"method": "Perturbation theory in r²SCAN+rVV10 by our DFT code, on a shifted 2×2×2 mesh, with the ions' part from the harmonic modes at Γ. One soft mode can dominate that part in a cell.", "known_error": "These weren't themselves checked against measurements. In 356 oxide cells both constants were a median 2% above those of a method in VASP, whose static constant erred by about 25% against measured oxides. That one was 1.6 to 1.8 times too high for five of nine films with much La or Zr, and only 0.4 to 0.6 of the four highest measured constants, those of Nb₂O₅, SrTa₂O₆, LaLuO₃ and a bismuth borate.", "electronic_dielectric_constant": 3.55, "static_dielectric_constant": 12.3, "mean_born_charges_e": {"O": -2.22, "Si": 3.86, "Ta": 5.81}}, "run_times": ["r²SCAN+rVV10 relaxation, perturbation theory with a field and Allen–Feldman sums in our DFT code (97 atoms): 535 s on 16 vCPUs (AMD EPYC)."]}